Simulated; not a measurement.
{"series": "Permittivity and gap: rock-salt BaO with 2 M for Ba in 16 formula units, with its cations in a quasi-random order, stress-free", "what_changes": "M", "about": "These values are gathered from the members' own records, and the series may have further members that aren't given here. A pair of members is compared in the methods that have both. The methods disagree on it if two put it in opposite orders, each by more than any stated margin, and it's otherwise too close to tell if one is within that margin. Signs are counted likewise. A percentage is null where the mean size is within the margin. Agreement between methods doesn't show that they're right.", "quantities": [{"quantity": "1000 over the mean static permittivity"}, {"quantity": "the permittivity between fields of ±1 MV/cm along the most polarisable axis", "methods_and_checks": ["DFT in VASP at 0 K, in small ordered cells, from structures that the learned potential PET-MAD proposed. Each functional has its own relaxations. For such cells it has no check against measurements. A doped cell is one arrangement in one shape of cell, either of which can decide the sign of a change."], "agreement": {"margin": 2.8, "all methods": {"on_each_pair's_order": {"agree": 1, "disagree": 0}}}}, {"quantity": "the gap, in eV", "methods_and_checks": ["DFT in VASP at 0 K, in small ordered cells, from structures that the learned potential PET-MAD proposed. Each functional has its own relaxations, but for the hybrids and any G₀W₀, which are on the r²SCAN+rVV10 structures. Of the checks against measurements that bear on such cells, HSE06 passed 1 and missed none, as the members' records say. A doped cell is one arrangement in one shape of cell, either of which can decide the sign of a change."], "agreement": {"margin": 0.02, "all methods": {"on_each_pair's_order": {"agree": 1, "disagree": 0}}}}]}